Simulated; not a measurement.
{"formula": "CuC3NH4I", "space_group": "P-1", "property": "point defect", "of": {"defect": "I vacancy"}, "method": {"name": "HSE06 supercell at one k-point, with the atoms held where r²SCAN+rVV10 left them after a search in PBEsol, and corrected for its size", "program": "VASP 6.6.1, with our DFT code for the band gap and the permittivities, and pydefect 0.10.1 for the correction", "known_error": "Seven anion vacancies' levels were 0.5 eV from measured ones on average."}, "notes": ["Charges from +3 to −1 were calculated, in a supercell of 100 atoms whose images lie 10.3 Å apart. There, at one mean-value k-point, away from Γ, VASP relaxed eleven defect structures with PBEsol, and then, with r²SCAN+rVV10, the best at each charge that the defect held. A relaxation stops, often at its first step in the second functional, once it is predicted to gain under 4 meV more in the first or 8 meV in the second, and that gain is counted. One that runs out of steps may have up to 50 meV left. The size correction (after Kumagai and Oba) uses a static permittivity of 4.2 to 5.9 by axis.", "Only the nearest neighbours are listed, so longer bonds may be left out.", "The remaining notes are on the crystal's structure and ground state.", "Another structure of this formula may hold other molecules, as an isomer does, and then isn't a form of the same compound.", "r²SCAN binds monovalent Cu in halides too weakly against divalent Cu and the metal, by 0.3 to 0.5 eV for each Cu atom in our tests against measurement. So it makes the real CuCl, CuBr and CuI unstable, and halides with less Cu too stable.", "r²SCAN+rVV10 puts Cu's and Ag's filled d levels too high, so such a compound's gap is typically 0.6 to 1.1 eV too narrow, and can close."], "caution": "The crystal's structure or ground state is in some doubt; see the notes after the results.", "structure": {"cell": {"a": 4.204, "b": 7.983, "c": 8.173, "alpha": 111.43, "beta": 102.87, "gamma": 93.07}, "sites": [["N", "2i", 0.1155, 0.1502, 0.1651], ["H", "2i", 0.1502, -0.0078, 0.7299], ["H", "2i", 0.2705, 0.4176, 0.032], ["H", "2i", 0.3819, 0.6455, 0.8532], ["H", "2i", 0.5077, 0.2731, 0.9037], ["Cu", "2i", 0.2769, 0.3587, 0.404], ["C", "2i", 0.0817, 0.9958, 0.8513], ["C", "2i", 0.1998, 0.1461, 0.0137], ["C", "2i", 0.4131, 0.3055, 0.0239], ["I", "2i", 0.1716, 0.6832, 0.407]], "relaxed_in": "r²SCAN+rVV10", "starting_structure": "a measured one from the Crystallography Open Database"}, "values": {"host_band_gap_eV": 2.03, "stable_charges": [1, -1], "further_charges_may_be_stable": true, "transition_levels": [{"charges": "+1/-1", "above_valence_band_eV": 1.89, "below_conduction_band_eV": 0.14}]}, "ground_state": {"method": "r²SCAN+rVV10", "program": "our DFT code", "energy_above_hull_meV_per_atom": 189, "magnetic_order": "none"}, "notes_on_the_results": {"notes": ["VASP then ran HSE06 on three of the defect's structures and on the perfect cell, with the atoms held. Those are the states that were stable in r²SCAN or might become so, and the hybrid hasn't tested any other charge. The valence-band top is the perfect cell's highest level, moved by r²SCAN's step from its k-point to the true top, and the gap of 2.0 eV is HSE06's by our DFT code. These values leave out spin–orbit coupling, which narrows the ground state's gap by 0.06 eV.", "As the Fermi level rises through the gap, the defect's charge goes from +1 to −1. (+1/−1) lies 1.89 eV above the valence-band top and 0.14 eV below the conduction-band bottom. It takes more than one electron at once, but there the charge 0 lies 0.06 eV higher, so near that a negative U isn't shown.", "Counting from the valence-band top, the study from r²SCAN+rVV10's energies, in the same gap, has (+1/−1) at 1.65 eV.", "At a charge of +1, one Cu atom nearby moves 1.3 Å away from the site, and then has 1 N at 1.99 Å and 1 H at 2.37 Å, while one other Cu atom moves 0.7 Å away from the site. At a charge of −1, one Cu atom nearby moves 1.3 Å, and then has 1 N at 2.00 Å and 2 Cu at 2.38 to 2.42 Å.", "The remaining notes are on the crystal's structure and ground state.", "Its volume ends 6% smaller than in the measured structure from which it began. The calculation leaves out thermal and zero-point expansion.", "Another structure of this formula, a measured one (COD 7217320) in space group Pcca, lies 5 meV per atom below the crystal."]}, "run_times": {"this_property": ["Our DFT code, r²SCAN single point (20 atoms, 48 k-points): 27 s on 4 vCPUs (Intel Xeon).", "Our DFT code, r²SCAN single point (20 atoms, 168 k-points): 22 s on 16 vCPUs (Intel Xeon).", "Our DFT code, r²SCAN single point with band energies, 4 runs (20 atoms): from 8 s (48 k-points, bands at 30 k-points) to 12 s (48 k-points, bands at 170 k-points) on 16 vCPUs (Intel Xeon), summing to 41 s.", "Our DFT code, HSE06 single point with band energies (20 atoms, 72 k-points, bands at 6 k-points): 5.3 min on 16 vCPUs (Intel Xeon).", "Our DFT code, r²SCAN DFPT Γ-point phonons, permittivity and Born charges with their ground state (20 atoms, 112 k-points, further k-points of its own for the field's response): 2.0 min on 16 vCPUs (Intel Xeon).", "pydefect, finite-size charge corrections, 12 runs: 2 to 4 s each on 4 vCPUs (AMD EPYC), summing to 28 s.", "Its runs, timed or not, include those on the perfect crystal, and the semilocal search for the defect's structures."]}}